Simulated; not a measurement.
{"formula": "ScGaO3", "space_group": "R-3", "property": "lattice thermal conductivity", "of": {"temperature_K": 300}, "method": {"name": "the phonons' Boltzmann equation with three-phonon, four-phonon and isotope scattering, and wave-like tunnelling between branches, on forces from r²SCAN", "program": "The DFT code, phono3py 4.13 and FourPhonon 1.3, with our own scripts for the force constants", "known_error": "In our test of r²SCAN near 300 K on 44 crystals that are bonded in three dimensions, it lay typically 13% above single crystals' measured values and 50% above polycrystals', and one in ten was off by a factor of 2."}, "notes": ["The conductivity is a mean over directions, for the perfect lattice as it is at 0 K, whether or not that survives to this temperature.", "The force constants were fitted to the forces in 142 randomly displaced supercells, with Born charges found by perturbation theory with r²SCAN.", "The strongest bonds set the cubic forces' share, which says little of a loosely held atom.", "The carriers' medians are weighted by the heat that each mode carries, and that of the free path needn't be the product of the other two. These medians follow whichever modes still carry the heat, so more scattering can raise them.", "Branches are counted from the lowest at each wavevector.", "The phonons' mesh has 1,089 wavevectors, and a listed mode's share of the heat is that of all its equivalent wavevectors together. The modes nearest Γ also stand for the longer waves that the mesh misses, so their shares, and those of the lowest frequencies, depend on the mesh.", "Tunnelling between branches is in the conductivity, and is left out of the shares of the heat and of the medians.", "The crystal is taken as perfectly ordered, and any mixing of its elements on one kind of site, as in a solid solution, would usually lower the conductivity, and greatly if their masses differ widely.", "Wavevectors q are in the reciprocal axes of the conventional cell.", "The remaining notes are on the crystal's structure and ground state.", "The gap in r²SCAN is typically 20 to 30% too narrow, by our tests."], "caution": "The crystal's structure or ground state is in some doubt; see the notes after the results.", "values": {"conductivity_W_per_m_K": 11, "conductivity_by_axis_W_per_m_K": {"a": 11, "b": 11, "c": 11}, "isotopically_pure_conductivity_W_per_m_K": 11, "conductivity_in_100_nm_grains_W_per_m_K": 6.8, "conductivity_by_axis_within_one_100_nm_grain_W_per_m_K": {"a": 6.9, "b": 6.9, "c": 6.4}, "frequency_below_which_heat_is_carried_in_100_nm_grains_cm-1": {"50%": 115, "90%": 280}, "percent_of_heat_by_the_lowest_three_branches_in_100_nm_grains": 69, "lattice_thermal_diffusivity_mm2_per_s": 3.7, "isochoric_heat_capacity_MJ_per_m3_K": 2.96, "heat_carriers": {"median_free_path_nm": 54, "median_speed_km_per_s": 4.3, "median_lifetime_ps": 10, "percent_of_heat_capacity_that_carries_half_the_heat": 0.58}, "frequency_below_which_heat_is_carried_cm-1": {"50%": 83, "90%": 228}, "percent_of_heat_by_frequency_cm-1": {"0 to 50": 21, "50 to 100": 39, "100 to 150": 19, "150 to 200": 7, "200 to 250": 6, "250 to 300": 2, "300 to 350": 2, "over 350": 3}, "percent_of_heat_by_branch": {"1": 18, "2": 36, "3": 28, "4": 2, "5": 2, "6": 3, "7 to 30": 12}, "modes_that_carry_the_most_heat": [{"branch": 3, "at": "q = (1/11, 0, 0)", "equivalent_wavevectors": 6, "frequency_cm-1": 57, "speed_km_per_s": 8.3, "lifetime_ps": 35, "percent_of_heat": 7.8}, {"branch": 2, "at": "q = (1/11, 0, 0)", "equivalent_wavevectors": 6, "frequency_cm-1": 33, "speed_km_per_s": 4.8, "lifetime_ps": 83, "percent_of_heat": 6.5}, {"branch": 2, "at": "q = (1/11, 0, 1/3)", "equivalent_wavevectors": 6, "frequency_cm-1": 47, "speed_km_per_s": 4.5, "lifetime_ps": 68, "percent_of_heat": 4.7}, {"branch": 3, "at": "q = (0, 0, 1/3)", "equivalent_wavevectors": 2, "frequency_cm-1": 62, "speed_km_per_s": 7.5, "lifetime_ps": 50, "percent_of_heat": 4.3}, {"branch": 2, "at": "q = (0, 1/11, 1/3)", "equivalent_wavevectors": 6, "frequency_cm-1": 49, "speed_km_per_s": 4.7, "lifetime_ps": 44, "percent_of_heat": 3.2}, {"branch": 3, "at": "q = (1/11, 0, 1/3)", "equivalent_wavevectors": 6, "frequency_cm-1": 83, "speed_km_per_s": 7.8, "lifetime_ps": 12, "percent_of_heat": 2.4}, {"branch": 3, "at": "q = (0, 1/11, 1/3)", "equivalent_wavevectors": 6, "frequency_cm-1": 80, "speed_km_per_s": 7.5, "lifetime_ps": 10, "percent_of_heat": 1.9}, {"branch": 3, "at": "q = (1/11, 1/11, 0)", "equivalent_wavevectors": 6, "frequency_cm-1": 98, "speed_km_per_s": 8.0, "lifetime_ps": 11, "percent_of_heat": 1.9}], "heat_capacity_weighted_anharmonic_linewidth_percent_of_frequency": 2.2, "cubic_forces_at_classical_thermal_displacements_percent_of_harmonic": 14, "four_phonon_percent_of_heat_carrying_phonons_scattering": 4, "tunnelling_percent_of_conductivity": 5}, "structure": {"cell": {"a": 5.157, "c": 13.856}, "sites": [["Sc", "6c", 0, 0, 0.141], ["Ga", "6c", 0, 0, 0.3519], ["O", "18f", 0.0158, 0.3099, 0.2529]], "relaxed_in": "r²SCAN", "starting_structure": "a calculated one from the Alexandria database"}, "ground_state": {"method": "r²SCAN", "program": "dft", "energy_above_hull_meV_per_atom": 56, "magnetic_order": "none"}, "notes_on_the_results": {"notes": ["The conductivity would be 4% higher without four-phonon scattering, and unchanged in the relaxation-time approximation.", "Our own correction for the longest sound waves, which phono3py's mesh samples poorly, gives 14% of the conductivity.", "The grains' walls are taken to scatter every phonon. The conductivity in grains includes 0.56 W/(m K) of tunnelling, which was calculated again with the walls' scattering added to the modes' widths. The values by axis within one grain include tunnelling.", "Tunnelling isn't calculated again for the mean values without four-phonon scattering and with one isotope of each element, but is held at 0.56 W/(m K).", "By the fitted force constants, the lowest optical mode at Γ is 174 cm⁻¹, moving the atoms mostly along c, with 85% of its kinetic energy on Ga and 15% on Sc; and the lowest mode of the waves that double the cell, at q = (0, 1/2, 1), is 124 cm⁻¹, with 62% of its kinetic energy on Ga, 21% on Sc and 17% on O. A mode can be low because its atoms are heavy, so these shares needn't show which atom is held most loosely.", "A separate calculation of its harmonic spectrum, by frozen waves, found no imaginary mode at its own wavevectors.", "The remaining notes are on the crystal's structure and ground state.", "The crystal lies 56 meV per atom above another structure of this formula, one from the Materials Project in space group P6_3cm."]}, "run_times": {"this_property": ["Drawing of randomly displaced supercells: 2 s on 4 vCPUs (Intel Xeon).", "r²SCAN single point, 144 runs: from 6 s (30 atoms, 12 k-points) to 24 s (50 atoms, 9 k-points) on 4 vCPUs (AMD EPYC), summing to 32 min.", "r²SCAN single point, 2 runs (50 atoms, 12 k-points): 7 to 9 s each on 16 vCPUs (AMD EPYC).", "r²SCAN DFPT permittivity and Born charges with their ground state (10 atoms, 98 k-points, further k-points of its own for the field's response): 7 s on 16 vCPUs (AMD EPYC).", "phono3py and FourPhonon, phonon Boltzmann transport with three-phonon scattering and randomly sampled four-phonon processes, after a fit of force constants to given forces (10 atoms, 1,089 three-phonon q-points): 4.3 min on 16 vCPUs (AMD EPYC).", "Together these used 3.4 vCPU-hours."]}}